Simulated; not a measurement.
{"formula": "Y2ZnSe4", "space_group": "Fd-3m", "property": "phonon spectrum", "method": {"name": "harmonic phonons by finite displacements in r²SCAN+rVV10", "program": "The DFT code for the forces and phonopy 4.13 for the interpolation, with our own scripts for the force constants and sums", "known_error": "In our tests of r²SCAN on insulators without moments, the highest optical frequency at Γ, without any longitudinal shift, was typically 1.3% from the measured one (91 crystals) and the entropy at 298 K 1.2% (62), with nine in ten within about 6 and 4%, but one soft polar mode was 30% too low."}, "notes": ["The force constants are from frozen waves at 3 distinct wavevectors, on a superlattice that is at least 16 Å across.", "The LO–TO splitting is from Born charges and ε∞ found by perturbation theory with r²SCAN.", "The optical frequencies at Γ are without the shift of the longitudinal modes.", "The sums over the modes are given whether or not the crystal survives to each temperature, and leave out anharmonicity and thermal expansion.", "An instability between the calculated wavevectors could be missed, as could a weak one to a uniform strain.", "The Debye temperature is that of a Debye spectrum with the same mean frequency, and can lie far from the usual one, which rests on the sound waves.", "The dispersion's lines are in the reciprocal axes of the conventional cell, and run from Γ up to the wave that doubles the primitive cell. A point with * is interpolated, which is least sure for the lowest branches, and can make a real mode imaginary. At ζ = 0 the longitudinal modes have their shift for that direction.", "The remaining notes are on the crystal's structure and ground state.", "A real form can lie above another if it is made at high pressure or temperature. DFT can also misrank two forms, as r²SCAN puts rutile above anatase, and hcp Co above bcc."], "caution": "The crystal's structure or ground state is in some doubt; see the notes after the results.", "structure": {"origin_choice": 2, "cell": {"a": 11.412}, "sites": [["Y", "16c", 0, 0, 0], ["Zn", "8b", 0.375, 0.375, 0.375], ["Se", "32e", 0.2492, 0.2492, 0.2492]], "relaxed_in": "r²SCAN+rVV10", "starting_structure": "a calculated one from the Materials Project"}, "values": {"has_imaginary_modes": false, "highest_frequency_cm-1": 252, "optical_frequencies_at_gamma_cm-1": [51, 51, 51, 79, 79, 79, 91, 91, 109, 109, 109, 122, 122, 122, 122, 122, 153, 153, 153, 155, 155, 155, 159, 159, 159, 169, 169, 169, 174, 174, 174, 190, 190, 190, 210, 220, 220, 220, 244], "highest_longitudinal_frequency_at_gamma_cm-1": 252, "frequencies_at_zone_boundary_cm-1": {"L": [41, 41, 46, 56, 56, 76, 76, 85, 85, 87, 103, 103, 113, 122, 122, 123, 123, 127, 127, 127, 151, 151, 155, 155, 156, 157, 170, 170, 172, 172, 174, 174, 180, 189, 189, 201, 202, 202, 212, 213, 227, 251], "X": [50, 50, 55, 55, 76, 76, 82, 82, 83, 83, 108, 108, 110, 110, 122, 122, 126, 126, 127, 127, 147, 147, 154, 154, 157, 157, 168, 168, 172, 172, 176, 176, 190, 190, 202, 202, 204, 204, 217, 217, 224, 224]}, "dispersion_cm-1": {"(ζ, 0, 0)": {"ζ = 0": [0, 0, 0, 51, 51, 51, 79, 79, 81, 91, 91, 109, 109, 109, 122, 122, 122, 122, 122, 153, 153, 153, 155, 155, 159, 159, 159, 161, 169, 169, 174, 174, 175, 190, 190, 190, 202, 210, 220, 220, 244, 252], "ζ = 1/2*": [35, 35, 54, 54, 60, 60, 76, 82, 82, 87, 88, 107, 107, 118, 122, 123, 126, 126, 126, 146, 149, 149, 154, 155, 155, 163, 166, 166, 169, 172, 172, 172, 183, 187, 187, 198, 201, 215, 215, 218, 235, 243], "ζ = 1": [50, 50, 55, 55, 76, 76, 82, 82, 83, 83, 108, 108, 110, 110, 122, 122, 126, 126, 127, 127, 147, 147, 154, 154, 157, 157, 168, 168, 172, 172, 176, 176, 190, 190, 202, 202, 204, 204, 217, 217, 224, 224]}, "(ζ, ζ, 0)": {"ζ = 0": [0, 0, 0, 51, 51, 51, 79, 79, 81, 91, 91, 109, 109, 109, 122, 122, 122, 122, 122, 153, 153, 153, 155, 155, 159, 159, 159, 161, 169, 169, 174, 174, 175, 190, 190, 190, 202, 210, 220, 220, 244, 252], "ζ = 1/2*": [39, 50, 54, 55, 63, 75, 76, 80, 83, 84, 89, 101, 118, 122, 123, 123, 125, 126, 127, 135, 138, 151, 155, 160, 161, 164, 167, 167, 168, 170, 171, 175, 185, 187, 189, 202, 203, 204, 210, 219, 228, 244], "ζ = 1": [50, 50, 55, 55, 76, 76, 82, 82, 83, 83, 108, 108, 110, 110, 122, 122, 126, 126, 127, 127, 147, 147, 154, 154, 157, 157, 168, 168, 172, 172, 176, 176, 190, 190, 202, 202, 204, 204, 217, 217, 224, 224]}, "(ζ, ζ, ζ)": {"ζ = 0": [0, 0, 0, 51, 51, 51, 79, 79, 81, 91, 91, 109, 109, 109, 122, 122, 122, 122, 122, 153, 153, 153, 155, 155, 159, 159, 159, 161, 169, 169, 174, 174, 175, 190, 190, 190, 202, 210, 220, 220, 244, 252], "ζ = 1/4*": [26, 26, 49, 56, 56, 58, 80, 80, 82, 82, 88, 105, 117, 117, 122, 122, 125, 125, 125, 141, 152, 152, 155, 155, 158, 159, 165, 165, 170, 170, 173, 173, 176, 188, 188, 195, 202, 213, 213, 218, 237, 251], "ζ = 1/2": [41, 41, 46, 56, 56, 76, 76, 85, 85, 87, 103, 103, 113, 122, 122, 123, 123, 127, 127, 127, 151, 151, 155, 155, 156, 157, 170, 170, 172, 172, 174, 174, 180, 189, 189, 201, 202, 202, 212, 213, 227, 251]}}, "density_of_states": {"bin_width_cm-1": 20, "percent_of_modes": [0, 1, 9, 7, 8, 7, 15, 11, 18, 8, 11, 3, 2]}, "mean_frequency_cm-1": 140, "mean_frequency_by_element_cm-1": {"Y": 146, "Zn": 128, "Se": 139}, "debye_temperature_of_the_mean_frequency_K": 268, "widest_gap_cm-1": 0, "zero_point_energy_meV_per_atom": 26.0, "vibrational_free_energy_meV_per_atom": {"50 K": 25, "100 K": 20, "200 K": -2, "298 K": -36, "600 K": -183, "1000 K": -438}, "vibrational_entropy_J_per_K_mol_atoms": {"50 K": 4.7, "100 K": 14.0, "200 K": 28.3, "298 K": 37.6, "600 K": 54.7, "1000 K": 67.3}, "isochoric_heat_capacity_J_per_K_mol_atoms": {"50 K": 8.9, "100 K": 17.8, "200 K": 22.7, "298 K": 23.9, "600 K": 24.7, "1000 K": 24.8}, "isochoric_specific_heat_at_298_K_J_per_g_K": 0.299, "mean_on_site_force_constant_N_per_m": {"Y": 131, "Zn": 72, "Se": 102}, "rms_displacement_along_one_axis_at_298_K_Å": {"Y": 0.099, "Zn": 0.11, "Se": 0.099}, "rms_displacement_along_one_axis_at_0_K_Å": {"Y": 0.041, "Zn": 0.049, "Se": 0.043}}, "ground_state": {"method": "r²SCAN+rVV10", "program": "dft", "energy_above_hull_meV_per_atom": 47, "magnetic_order": "none"}, "notes_on_the_results": {"notes": ["The zone's boundary is listed only where a wave doubles the cell. The softest mode there has 57% of its kinetic energy on Se and 37% on Y, and moves the atoms mostly across the wavevector.", "The spectrum has no gap wider than 6 cm⁻¹.", "The remaining notes are on the crystal's structure and ground state.", "Another structure of this formula, one built by analogy with a form of Y₂ZnS₄, in space group Pnma, lies 24 meV per atom below the crystal.", "At its size, the gap in r²SCAN+rVV10 is typically 20 to 40% too narrow, by our tests, and can be under half the real one."]}, "run_times": {"this_property": ["r²SCAN+rVV10 single point (14 atoms, 6×6×6 k-mesh): 23 s on 4 vCPUs (AMD EPYC).", "r²SCAN+rVV10 single point, 14 runs: from 52 s (14 atoms, 6×6×6 k-mesh) to 83 s (28 atoms, 108 k-points) on 16 vCPUs (AMD EPYC), summing to 17 min.", "r²SCAN DFPT permittivity and Born charges with their ground state (14 atoms, 5×5×5 k-mesh, 7×7×7 k-mesh for the density and further k-points of its own for the field's response): 88 s on 16 vCPUs (AMD EPYC).", "phonopy, phonon spectrum and thermal properties from given force constants (14 atoms): 2 s on 4 vCPUs (AMD EPYC).", "phonopy, phonon density of states from given force constants (14 atoms): 2 s on 4 vCPUs (AMD EPYC).", "phonopy, phonon dispersion from given force constants (14 atoms): 2 s on 4 vCPUs (AMD EPYC).", "Together these used 4.9 vCPU-hours."]}}